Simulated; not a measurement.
{"formula": "Li2UO3", "space_group": "Cmmm", "property": "refractive index and optical absorption", "method": {"name": "r²SCAN+U by independent particles, moved to HSE06's gap, without excitons, local fields, phonons or spin–orbit coupling", "program": "dft", "known_error": "We have no test on magnets, and in our tests on 54 other crystals with direct gaps over 1.2 eV, it missed the refractive index measured below the gap by 3% on average."}, "notes": ["In a magnet one shift for all transitions is crude, and those within an ion's own shell, which colour many such crystals, are missing. Its magnetic order, with its orbitals, has less symmetry than the given structure, and so adds to any difference between polarisations. Domains, or warmth, would average that part out. With uranium, spin–orbit coupling could lower the edge by anything from almost nothing to about 1.2 eV, and no value from this spectrum is corrected for that. If p, d or f levels of uranium form a band edge, spin–orbit coupling mixes them, which can brighten a weak or forbidden transition, though not one that parity forbids, and can shrink the spread between polarisations. r²SCAN+U misplaces the f levels of uranium, so the transitions from or to them are unreliable.", "Spin–orbit coupling, which is left out, splits a partly filled f shell, and may change the gap and this spectrum markedly.", "The onsets share the error of HSE06's gap. We have no test on such magnets, and in our tests on four magnetic dioxides of actinides HSE06 missed the measured gap by 0.3 eV on average.", "The remaining notes are on the crystal's structure and ground state.", "The ground state's moments on uranium are the spins alone, without the orbital moments that spin–orbit coupling brings. The real moments on uranium, and their order, may be quite different, or they may vanish.", "In our tests on UO₂, CeO₂ and CeF₃, the gap in r²SCAN+U was about 1 to 3 eV too narrow (against the measured gaps in Chen and Kaltsoyannis, J. Phys. Chem. C 126, 11426, 2022; Lukens et al., Chemical Science, 2023; and Itoh et al., Journal of Luminescence, 2009).", "With spin–orbit coupling a gap in r²SCAN+U is usually too narrow, so it needn't be nearer the real one than the gap without.", "r²SCAN+U can choose the wrong magnetic order, or give one to a crystal that really has none."], "caution": "Some of these results are doubtful; see the notes after them.", "structure": {"cell": {"a": 4.483, "b": 9.587, "c": 3.574}, "sites": [["Li", "4i", 0, 0.1589, 0], ["U", "2c", 0.5, 0, 0.5], ["O", "2d", 0, 0, 0.5], ["O", "4i", 0, 0.3554, 0]], "relaxed_in": "r²SCAN+U (U = 1 eV on uranium)", "starting_structure": "a calculated one from the Alexandria database"}, "values": {"refractive_index_at_long_wavelengths": 1.94, "electronic_permittivity": 3.77, "refractive_index_at_589_nm": 2.01, "refractive_index_at_589_nm_by_polarisation": {"along a": 1.98, "along b": 1.89, "along c": 2.15}, "birefringence_at_long_wavelengths": 0.21, "birefringence_at_589_nm": 0.26, "abbe_number": null, "onset_of_direct_absorption_at_1_per_μm_eV": 2.96, "onset_above_band_gap_eV": 0.44, "onset_of_direct_absorption_at_10_per_μm_eV": 3.24, "direct_absorption_at_589_nm_per_μm": 0, "efficiency_of_an_ideal_solar_cell_0.5_μm_thick_by_direct_absorption_percent": 4.7}, "ground_state": {"method": "r²SCAN+U", "program": "dft", "energy_above_hull_meV_per_atom": 38, "magnetic_order": "antiferromagnetic"}, "notes_on_the_results": {"notes": ["Every transition is moved up by 0.98 eV, which makes the least direct gap 2.75 eV, as in HSE06. The band gap in HSE06 is 2.52 eV, and without phonons nothing is absorbed between the two.", "The transition across r²SCAN+U's least direct gap is forbidden or nearly so: its Kane energy 2|p|²/m is under 0.01 eV. No transition at that point up to 3.0 eV higher has a mean Kane energy of 1 eV.", "Some polarisation reaches 1 per μm at 2.92 eV, and at 3.22 eV all of them do, a spread of 0.29 eV. By axis, it is first reached at 3.14 eV along a, 2.93 eV along b and 2.95 eV along c.", "Up to 10 eV, the mean ε₂, smoothed by 0.1 eV, has peaks of 1.2 at 3.3 eV, 0.67 at 4.7 eV and 4.9 at 8.0 eV.", "The mean index rises by 0.0651 from 656 to 486 nm, for an Abbe number of 15.5, which doesn't count, since the crystal absorbs at or near those wavelengths.", "Sunlight (AM1.5G) offers 6.0 mA/cm² above the band gap of 2.52 eV, of which a film 500 nm thick on a mirror, with no reflection at its front, absorbs 2.3 by direct transitions. With only the radiative loss of a perfect absorber with that gap, a film's efficiency would be 4.7%.", "The order of its spins splits polarisations that the given structure makes alike, so the spread of the onsets is unsure, and the birefringence may owe something to that order.", "The remaining notes are on the crystal's structure and ground state.", "An order of the f orbitals strains the crystal by up to 0.4%, which is averaged out in the structure that is given."]}, "run_times": {"this_property": ["HSE06 single point with band energies, with its SCF unconverged, 2 runs (12 atoms, 64 k-points, bands at 2 k-points, spin-polarised): 74 to 86 s each on 16 vCPUs (AMD EPYC).", "PBEsol+U single point, with its SCF unconverged (12 atoms, 16 k-points, spin-polarised): 10 s on 4 vCPUs (AMD EPYC).", "PBEsol+U single point, 2 runs (12 atoms, 16 k-points, spin-polarised): 5 to 14 s each on 4 vCPUs (AMD EPYC).", "PBEsol+U search for the lowest filling of the orbitals (12 atoms, 16 k-points, spin-polarised, light settings): 43 s on 4 vCPUs (AMD EPYC).", "HSE06 single point with band energies (12 atoms, 64 k-points, bands at 2 k-points, spin-polarised): 3.2 min on 16 vCPUs (AMD EPYC).", "r²SCAN+U single point with independent-particle optics, 2 runs (12 atoms, 288 k-points, spin-polarised): 34 s (1 k-point for the optics, 42 empty bands) and 8.8 min (59 empty bands, k·p interpolation between the k-points) on 16 vCPUs (AMD EPYC).", "Together these used 4.1 vCPU-hours."]}}